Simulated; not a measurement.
{"fragment": "Ti(CH3C(CH2)CH3)F3", "formula": "TiC4H8F3", "face": "Al₃Ti(110)", "about": "Part of a network of reactions for the thermal atomic layer deposition of Al3Ti on itself. The slab was cut from the crystal at rev-vdW-DF2's lattice (a = 3.833, c = 8.610 Å), and is 8.1 Å thick, with its lowest 57% of atoms held and Al outermost. In rev-vdW-DF2 it had the lowest surface energy of 23 endings of 9 low-index faces that aren't polar, each in its smallest cell, at chemical potentials midway between those of the film's equilibria with its two neighbouring solids. In rev-vdW-DF2's tests of this slab with Cl, CO and an adatom, a finer k-mesh than the energies' moved an energy of adsorption by up to 0.03 eV (1.9%), a wider cell (where the site was the same) by 0.007 eV (0.5%), and more held layers by 0.07 eV (4.5%), where the percentages are of those energies' mean size.", "method": "Plane-wave PAW DFT. rev-vdW-DF2 made the structures and vibrations, from starts that learned potentials proposed, and r²SCAN+rVV10, optB88-vdW and RPBE are single points on those structures. optB88-vdW is close kin to rev-vdW-DF2, so their agreement shows little, and RPBE has no dispersion, so it binds large fragments too weakly. A star marks what is adsorbed. Each fragment is alone in its cell on a clean face, where a film that grows is crowded and rough. Energies are electronic, with no zero-point energy unless they say so. The slab is Al66Ti18, with its lowest 48 atoms held, in a cell of 1.40 nm² by 27.5 Å, with a dipole correction. Its k-mesh is 2×2 shifted for structures and 3×3 shifted for energies, which are extrapolated from a Gaussian smearing of 0.2 eV. Each energy had a search for lower electronic states. rev-vdW-DF2's also tested for a magnet, and the other methods have spin only where it found one. Free molecules and solids were relaxed in rev-vdW-DF2 too, in cells and meshes of their own, and each method has one cutoff for them and the slab. Atoms count as bonded within 1.22 times the sum of their covalent radii plus 0.1 Å, and hollows of different stacking aren't told apart. Wavenumbers are with the slab held still, so by the reduced mass the stretch of a bond to one of its atoms is too low, by up to about half where that atom is much the lighter.", "search": "The learned potential PET-MAD relaxed 112 starts, which were made by docking it at random sites. It then tried 96 changes to the lowest. Another learned potential relaxed 144 more starts. DFT relaxed 5 of the proposed structures.", "known_errors": ["Against 9 binding energies of H, O and small molecules on Ru, Rh and Ir, derived from measurements, the mean absolute error was 0.33 eV (29% of the mean size) in rev-vdW-DF2, 0.49 (43%) in r²SCAN+rVV10, 0.33 (29%) in optB88-vdW and 0.29 (25%) in RPBE. In rev-vdW-DF2, all of them were too strong. RPBE's error is mostly that of NH₃ and two alkanes, which it binds too weakly or not at all. In rev-vdW-DF2, 7 differences between them of over 0.2 eV (0.61 on average) were 25% off, and 100% had the right sign. So rev-vdW-DF2 missed our pass mark (0.2 eV and 25%, with differences under 50% off and 85% right in sign). Trends between faces are barely tested. No measured case had a halogen, a precursor or a large ligand, or was on Mo or a compound.", "In all 26 whole reactions that were checked against tabulated enthalpies (of metal halides, carbonyls and RuO₄), all four methods put the way from the gaseous precursor to the film too far uphill, by a mean 1.6 to 1.9 eV a molecule (47% to 57% of the mean size). Their spread doesn't show this error, and how it's shared among the steps is unknown.", "A random 75 early fragments were searched again, about three times as hard and from another seed. In rev-vdW-DF2 that found a state over 0.1 eV lower (3% of a mean formation energy) in 6 of them, by at most 0.8 eV. The larger ones among them had had about 50 to 65 starts on PET-MAD, where later ones have 112."], "first_starts_that_became_something_else_on_PET-MAD": {"Ti(CH3C(CH2)CH3)F2* + F*": 4}, "formation_energy_eV": {"reaction": "Ti(solid) + 4 CH4(g) + 3 HF(g) → Ti(CH3C(CH2)CH3)F3* + 5.5 H2(g)", "rev-vdW-DF2": -3.37, "r²SCAN+rVV10": -3.5, "optB88-vdW": -3.76, "RPBE": -1.21, "range": "2.55 eV, 86% of their mean size (0.39 eV without RPBE)", "signs": "agree"}, "in_rev-vdW-DF2": {"bonded": "Ti to 4 Al and 1 Ti; C to 1 Al (×2); F to 1 Al (×3)", "bonds_to_the_slab_Å": {"Ti1–Ti(s)": [2.65], "Ti1–Al(s)": [2.73, 2.87, 2.87, 2.91], "C2–Al(s)": [2.12], "C5–Al(s)": [2.11], "F14–Al(s)": [1.87], "F15–Al(s)": [1.87], "F16–Al(s)": [1.85]}, "own_bonds_Å": {"Ti1–C2": 2.37, "C2–C5": 1.55, "C5–C6": 1.53, "C5–C10": 1.53, "Ti1–F14": 2.0, "Ti1–F15": 2.0, "Ti1–F16": 2.05}, "bader_charge_e": -2.58, "bader_charges_e": {"Ti1": 1.26, "C2": -0.69, "C5": -0.5, "C6": 0.01, "C10": 0.02, "F14": -0.85, "F15": -0.85, "F16": -0.86}, "work_function_eV": {"clean": 4.3, "with_it": 4.31}, "d_band_centre_of_the_bonded_atoms_when_clean_eV": 1.23, "largest_move_of_a_slab_atom_Å": 0.19, "poses_and_their_eV_above_it_on_the_structures_mesh": [["Ti to 4 Al and 1 Ti; C to 1 Al (×2); F to 1 Al (×3)", 0.0], ["Ti to 4 Al and 1 Ti; C to 1 Al; F to 1 Al (×3)", 0.06], ["Ti to 4 Al and 1 Ti; F to 1 Al (×3)", 0.29]], "structure_Å": "Ti1 0.00 0.00 1.33; C2 -1.54 -1.65 2.07; H3 -1.05 -2.59 2.42; H4 -1.22 -0.91 2.85; C5 -3.08 -1.79 2.10; C6 -3.48 -3.04 2.89; H7 -3.04 -3.96 2.46; H8 -4.57 -3.18 2.91; H9 -3.13 -2.96 3.94; C10 -3.72 -0.55 2.73; H11 -3.48 0.37 2.18; H12 -4.82 -0.64 2.77; H13 -3.35 -0.42 3.77; F14 1.33 -1.41 1.82; F15 -1.26 1.49 1.78; F16 1.37 1.44 1.82; Ti(s) 0.12 0.08 -1.31; Al(s) -1.24 -2.04 0.00; Al(s) 1.53 2.17 0.12; Al(s) 1.56 -2.05 0.08; Al(s) -1.30 2.22 0.06; Al(s) -3.94 -2.02 0.18"}, "run_times": ["a search for a fragment's poses with the learned potential PET-MAD (100 atoms): 1,044 s on 16 vCPUs (AMD EPYC).", "relaxations with a learned potential, and not DFT (100 atoms): 42 s on one shared H100.", "rev-vdW-DF2 relaxation of a slab, 6 runs (84 to 100 atoms): 22 to 300 s each on 16 vCPUs (AMD EPYC, Intel Xeon).", "rev-vdW-DF2 single point on a slab, with a search for lower electronic states, 4 runs (84 to 100 atoms): 15 to 383 s each on 16 vCPUs (AMD EPYC).", "r²SCAN+rVV10 single point on a slab, with a search for lower electronic states, 2 runs (84 to 100 atoms): 85 to 332 s each on 16 vCPUs (AMD EPYC, Intel Xeon).", "optB88-vdW single point on a slab, with a search for lower electronic states, 2 runs (84 to 100 atoms): 29 to 52 s each on 16 vCPUs (AMD EPYC).", "RPBE single point on a slab, with a search for lower electronic states, 2 runs (84 to 100 atoms): 21 to 73 s each on 16 vCPUs (AMD EPYC, Intel Xeon).", "rev-vdW-DF2 force constants of an adsorbate by finite differences in the DFT code, 3 runs (100 atoms): 394 to 1,582 s each on 16 vCPUs (AMD EPYC, Intel Xeon)."]}